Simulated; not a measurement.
{"formula": "BaCaTaN3", "space_group": "Cmcm", "property": "lattice thermal conductivity", "of": {"temperature_K": 300}, "method": {"name": "harmonic phonons by finite displacements in r²SCAN", "program": "Our DFT code for the forces and phonopy 4.13 for the interpolation, with our own scripts for the force constants and sums", "known_error": "In our tests of r²SCAN, 11 of 136 crystals with a measured structure had an imaginary mode, and in 7 crystals whose lowest mode was at 20i to 73i cm⁻¹, VASP's lay within 9 cm⁻¹ of it."}, "notes": ["The values leave out spin–orbit coupling.", "The remaining notes are on the crystal's structure and ground state.", "The gap in r²SCAN is typically 20 to 30% too narrow, by our tests."], "caution": "Some of these results are doubtful; see the notes after them.", "structure": {"cell": {"a": 6.022, "b": 11.388, "c": 5.809}, "sites": [["Ba", "4c", 0, 0.2468, 0.25], ["Ca", "4c", 0, 0.9299, 0.25], ["Ta", "4c", 0, 0.5544, 0.25], ["N", "4c", 0, 0.7222, 0.25], ["N", "8e", 0.2766, 0, 0]], "relaxed_in": "r²SCAN", "starting_structure": "a calculated one from the Alexandria database"}, "values": {"conductivity_W_per_m_K": null}, "ground_state": {"method": "r²SCAN", "program": "our DFT code", "energy_above_hull_meV_per_atom": 8, "magnetic_order": "none"}, "notes_on_the_results": {"notes": ["No conductivity was calculated, since the Boltzmann equation needs every phonon to be real.", "There are imaginary modes at 3 of the 6 wavevectors that were calculated. The lowest calculated mode is 77i cm⁻¹ at Γ. It has 66% of its kinetic energy on N, 17% on Ba and 10% on Ta. N moves furthest. So the crystal would distort at 0 K, unless zero-point motion prevents it. Heat can make such a structure stable, which harmonic phonons can't show."]}, "run_times": {"this_property": ["Our DFT code, r²SCAN single point, 13 runs (12 atoms, 128 k-points): 13 to 32 s each on 4 vCPUs (AMD EPYC), summing to 5.6 min.", "Our DFT code, r²SCAN single point, 38 runs (24 atoms, 64 k-points): 15 to 22 s each on 16 vCPUs (AMD EPYC), summing to 12 min.", "Our DFT code, r²SCAN DFPT permittivity and Born charges with their ground state (12 atoms, 96 k-points, further k-points of its own for the field's response): 34 s on 16 vCPUs (AMD EPYC).", "phonopy, phonon spectrum and thermal properties from given force constants (12 atoms): 4 s on 4 vCPUs (AMD EPYC).", "phonopy, phonon density of states from given force constants (12 atoms): 2 s on 4 vCPUs (AMD EPYC).", "Together these used 3.6 vCPU-hours."]}}